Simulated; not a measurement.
{"material": "monolayer Bi₂Te₃ on Sc(10-10)", "family": "contacts to monolayer semiconductors", "design": {"channel": "Bi2Te3", "contact": "Sc", "face": "(10-10)"}, "system": "monolayer Bi₂Te₃ on Sc(10-10)", "channel": "Bi₂Te₃", "contact": "Sc", "contact_structure": "hcp", "contact_face": "(10-10)", "method": "One unstrained sheet on a slab of the contact, relaxed in r²SCAN+rVV10 by our DFT code, with 0.1 eV of Gaussian smearing, from a structure that the learned potential PET-MAD had chosen and relaxed. The Fermi level and the electrostatic potential are from r²SCAN+rVV10 single points in our DFT code. The work of separation is from r²SCAN+rVV10 single points on the whole and its two parts, in our DFT code. The free sheet's HSE06 band edges, from our DFT code, with spin–orbit shifts from HSE06 runs with and without the coupling in our DFT code, are placed by the electrostatic potential at the sheet's innermost atoms. The values are the cells' weighted mean. The check against measurements used spin–orbit shifts from r²SCAN+rVV10 in VASP, and wasn't repeated with the shifts that are used here.", "check_against_measurements": {"summary": "Against published spectra of 18 monolayers on clean conductors (such as those of Bruix et al.), hole barriers were 0.20 eV off (root mean square, and 0.64 at worst), and the change from one channel to another 0.13 eV off, while three monolayer transistors' electron barriers (Xing et al. and Liu et al.) were 0.16 to 0.63 eV under the calculated ones. The change from one contact to another is much less sure: in those spectra it was 0.23 eV off, no better than predicting no change (0.20), and in devices, mostly of thicker flakes that were calculated as one sheet, it was 0.34 eV off against 0.42, a gain that rests on one laboratory's series, with only 5 of 14 large calculated changes measured at half their size or more. One more measured contact gave no result, as its relaxation didn't settle. A later comparison, with one spectrum each of MoSSe, WSSe, PtTe₂, phosphorene, arsenene and PbI₂ (such as that of Sakano et al.), was worse: their hole barriers were 0.38 eV off (0.73 for phosphorene), and a change of channel 0.41 eV, against 0.73 for predicting none. Beyond those, only the dichalcogenides of Mo and W, PtSe₂, InSe and GaSe were compared. The other properties, the metallic compounds and most of the other contacts weren't.", "properties": {"electron barrier": {"bar": "missed, with an error of 0.23 eV in a change of contact in spectra, against 0.20 for predicting no change, though it met the bar in devices and, over all the spectra, for a change of channel", "least_change_taken_as_resolved": "0.45 eV"}, "hole barrier": {"bar": "missed, with an error of 0.23 eV in a change of contact in spectra, against 0.20 for predicting no change, though it met the bar in devices and, over all the spectra, for a change of channel", "least_change_taken_as_resolved": "0.45 eV"}}, "failed": {"a barrier's change between two contacts, against spectra": "an error in a change of 0.23 eV, against a bar of 0.40 and 0.20 for predicting no change, though it beat that against devices"}}, "limits": "This is an ideal, clean and static contact to an undoped sheet, unlike a metal that is evaporated straight onto one. The free sheet's edges are moved rigidly, which leaves out the contact's screening of the gap and the mixing of their states. Barriers read from transistors can be far lower. Only pure Fe, Co and Ni have spin, and no charge density wave is looked for, though a contact's free top layer can relax into one. The sheet can shift one thin slab's work function by up to about 0.3 eV.", "caution": "Some of these results are doubtful; see the notes after them.", "definitions": "The electron barrier is the sheet's conduction edge less the Fermi level, and the hole barrier the Fermi level less its valence edge. The spacing is between the two facing planes of atoms. The work of separation parts the two without letting either relax.", "free_sheet": {"structure": "quintuple layer", "lattice_A": [4.372, 4.372], "ionisation_energy_eV": 5.577, "electron_affinity_eV": 5.139}, "values": {"electron_barrier_eV": -0.624, "hole_barrier_eV": 1.062, "work_function_of_slab_underside_eV": 3.652, "vacuum_level_change_on_adding_sheet_eV": 1.011, "rigid_work_of_separation_J_per_m2": 4.371, "spacing_between_outer_planes_A": 1.442}, "cells": [{"contact_thickness": "6 planes", "contact_strains": [-0.0122, -0.0236], "area_A2": 198.65, "weight": 0.5, "values": {"electron_barrier_eV": -0.632, "hole_barrier_eV": 1.07, "work_function_of_slab_underside_eV": 3.647, "vacuum_level_change_on_adding_sheet_eV": 1.004, "rigid_work_of_separation_J_per_m2": 4.387, "spacing_between_outer_planes_A": 1.433}, "largest_force_eV_per_A": 0.023, "structure_from_learned_potential": {"cell_A": [[-6.558, -11.359, 0.0], [13.116, -7.573, 0.0], [0.0, 0.0, 31.219]], "symbols": ["Bi", "Bi", "Te", "Te", "Te", "Bi", "Bi", "Te", "Te", "Te", "Bi", "Bi", "Te", "Te", "Te", "Bi", "Bi", "Te", "Te", "Te", "Bi", "Bi", "Te", "Te", "Te", "Bi", "Bi", "Te", "Te", "Te", "Bi", "Bi", "Te", "Te", "Te", "Bi", "Bi", "Te", "Te", "Te", "Bi", "Bi", "Te", "Te", "Te", "Bi", "Bi", "Te", "Te", "Te", "Bi", "Bi", "Te", "Te", "Te", "Bi", "Bi", "Te", "Te", "Te", "Sc", "Sc", "Sc", "Sc", "Sc", "Sc", "Sc", "Sc", "Sc", "Sc", "Sc", "Sc", "Sc", "Sc", "Sc", "Sc", "Sc", "Sc", "Sc", "Sc", "Sc", "Sc", "Sc", "Sc", "Sc", "Sc", "Sc", "Sc", "Sc", "Sc", "Sc", "Sc", "Sc", "Sc", "Sc", "Sc", "Sc", "Sc", "Sc", "Sc", "Sc", "Sc", "Sc", "Sc", "Sc", "Sc", "Sc", "Sc", "Sc", "Sc", "Sc", "Sc", "Sc", "Sc", "Sc", "Sc", "Sc", "Sc", "Sc", "Sc", "Sc", "Sc", "Sc", "Sc", "Sc", "Sc", "Sc", "Sc", "Sc", "Sc", "Sc", "Sc"], "positions_A": [[-1.866, -12.187, 22.322], [-1.817, -9.508, 18.443], [0.219, -10.883, 20.092], [-3.455, -11.257, 15.334], [-1.823, -9.666, 24.084], [-4.044, -8.436, 22.589], [-5.435, -5.261, 18.257], [-2.042, -6.982, 19.998], [-4.389, -7.742, 16.744], [-3.968, -5.931, 24.212], [4.302, -15.739, 22.164], [4.542, -12.939, 17.116], [6.827, -14.711, 20.407], [5.196, -16.247, 15.284], [4.524, -13.368, 24.09], [2.369, -12.144, 22.374], [3.549, -10.223, 18.098], [4.707, -10.938, 20.674], [1.705, -11.262, 15.176], [2.279, -9.552, 24.088], [0.347, -8.395, 22.149], [-0.189, -5.571, 18.177], [2.496, -7.13, 20.206], [-0.981, -7.568, 15.178], [0.392, -5.911, 24.034], [-1.814, -4.64, 22.556], [-3.078, -1.189, 18.257], [0.106, -3.26, 19.996], [-2.484, -4.245, 16.705], [-1.773, -2.132, 24.219], [6.911, -12.106, 22.519], [6.421, -9.386, 17.327], [9.061, -10.906, 20.45], [7.176, -12.106, 14.927], [6.814, -9.611, 24.187], [4.496, -8.291, 22.358], [5.733, -6.465, 18.096], [6.9, -7.154, 20.674], [3.63, -7.761, 15.457], [4.485, -5.734, 24.089], [2.515, -4.642, 22.151], [2.402, -2.195, 18.44], [4.608, -3.273, 20.092], [1.137, -3.893, 15.179], [2.538, -2.116, 24.087], [0.357, -0.811, 22.595], [-0.002, 1.896, 18.305], [2.343, 0.542, 19.787], [-0.406, -0.842, 16.74], [0.252, 1.74, 24.063], [9.03, -8.449, 22.524], [8.578, -5.974, 17.116], [11.24, -7.073, 20.405], [9.154, -8.683, 14.93], [8.923, -5.756, 24.097], [6.778, -4.526, 22.376], [8.382, -2.942, 16.508], [8.859, -3.231, 20.362], [5.697, -4.352, 15.17], [6.671, -1.972, 24.147], [3.903, -13.629, 14.123], [-0.804, -10.888, 13.866], [-4.978, -8.562, 13.964], [4.721, -10.493, 14.892], [1.336, -8.399, 13.799], [-3.321, -5.758, 14.286], [6.54, -7.36, 14.892], [3.02, -5.466, 13.79], [-1.587, -2.761, 14.283], [8.843, -5.076, 14.122], [4.107, -2.376, 13.865], [0.016, 0.073, 13.961], [0.78, -13.703, 13.16], [-3.634, -11.154, 12.531], [5.207, -16.256, 12.552], [2.488, -10.966, 12.526], [-1.943, -8.298, 12.605], [6.85, -13.467, 12.562], [4.2, -8.103, 12.62], [-0.212, -5.562, 12.924], [8.394, -10.525, 12.828], [5.826, -5.192, 12.524], [1.298, -2.694, 12.604], [10.168, -7.715, 12.563], [3.006, -14.988, 10.972], [-1.366, -12.463, 10.972], [-5.738, -9.939, 10.972], [4.645, -12.148, 10.972], [0.273, -9.624, 10.972], [-4.099, -7.099, 10.972], [6.285, -9.308, 10.972], [1.913, -6.784, 10.972], [-2.459, -4.26, 10.972], [7.924, -6.468, 10.972], [3.552, -3.944, 10.972], [-0.82, -1.42, 10.972], [6.558, -3.786, 9.819], [2.186, -1.262, 9.819], [10.93, -6.31, 9.819], [1.64, -12.306, 9.819], [-2.732, -9.781, 9.819], [6.012, -14.83, 9.819], [3.279, -9.466, 9.819], [-1.093, -6.942, 9.819], [7.651, -11.99, 9.819], [4.919, -6.626, 9.819], [0.546, -4.102, 9.819], [9.291, -9.15, 9.819], [8.744, -5.048, 8.136], [4.372, -2.524, 8.136], [0.0, 0.0, 8.136], [3.826, -13.568, 8.136], [-0.546, -11.043, 8.136], [-4.919, -8.519, 8.136], [5.465, -10.728, 8.136], [1.093, -8.204, 8.136], [-3.279, -5.68, 8.136], [7.105, -7.888, 8.136], [2.732, -5.364, 8.136], [-1.64, -2.84, 8.136], [5.738, -5.206, 7.0], [1.366, -2.682, 7.0], [10.11, -7.73, 7.0], [0.82, -13.725, 7.0], [-3.552, -11.201, 7.0], [5.192, -16.25, 7.0], [2.459, -10.886, 7.0], [-1.913, -8.362, 7.0], [6.831, -13.41, 7.0], [4.099, -8.046, 7.0], [-0.273, -5.522, 7.0], [8.471, -10.57, 7.0]]}, "structure_after_dft": {"cell_A": [[-6.558, -11.359, 0.0], [13.116, -7.573, 0.0], [0.0, 0.0, 31.219]], "symbols": ["Bi", "Bi", "Te", "Te", "Te", "Bi", "Bi", "Te", "Te", "Te", "Bi", "Bi", "Te", "Te", "Te", "Bi", "Bi", "Te", "Te", "Te", "Bi", "Bi", "Te", "Te", "Te", "Bi", "Bi", "Te", "Te", "Te", "Bi", "Bi", "Te", "Te", "Te", "Bi", "Bi", "Te", "Te", "Te", "Bi", "Bi", "Te", "Te", "Te", "Bi", "Bi", "Te", "Te", "Te", "Bi", "Bi", "Te", "Te", "Te", "Bi", "Bi", "Te", "Te", "Te", "Sc", "Sc", "Sc", "Sc", "Sc", "Sc", "Sc", "Sc", "Sc", "Sc", "Sc", "Sc", "Sc", "Sc", "Sc", "Sc", "Sc", "Sc", "Sc", "Sc", "Sc", "Sc", "Sc", "Sc", "Sc", "Sc", "Sc", "Sc", "Sc", "Sc", "Sc", "Sc", "Sc", "Sc", "Sc", "Sc", "Sc", "Sc", "Sc", "Sc", "Sc", "Sc", "Sc", "Sc", "Sc", "Sc", "Sc", "Sc", "Sc", "Sc", "Sc", "Sc", "Sc", "Sc", "Sc", "Sc", "Sc", "Sc", "Sc", "Sc", "Sc", "Sc", "Sc", "Sc", "Sc", "Sc", "Sc", "Sc", "Sc", "Sc", "Sc", "Sc"], "positions_A": [[-1.755, -12.244, 22.204], [-1.768, -9.442, 18.535], [0.308, -10.907, 19.942], [-3.603, -11.175, 15.299], [-1.776, -9.701, 23.872], [-4.054, -8.436, 22.468], [-5.565, -5.304, 18.197], [-1.972, -6.958, 20.054], [-4.387, -7.724, 16.816], [-3.947, -5.998, 24.212], [4.312, -15.747, 22.272], [4.498, -12.853, 17.077], [6.761, -14.704, 20.403], [5.218, -16.265, 15.315], [4.535, -13.355, 24.132], [2.475, -12.169, 22.34], [3.568, -10.138, 18.118], [4.812, -11.002, 20.634], [1.664, -11.302, 15.198], [2.344, -9.571, 24.029], [0.46, -8.419, 22.069], [-0.252, -5.539, 18.128], [2.652, -7.216, 20.126], [-0.962, -7.569, 15.206], [0.471, -5.956, 23.905], [-1.841, -4.622, 22.571], [-3.114, -1.054, 18.196], [0.114, -3.339, 20.053], [-2.512, -4.233, 16.722], [-1.704, -2.11, 24.211], [6.974, -12.093, 22.564], [6.451, -9.404, 17.243], [9.071, -10.921, 20.521], [7.216, -12.113, 14.961], [6.864, -9.646, 24.242], [4.592, -8.335, 22.287], [5.634, -6.544, 18.121], [7.011, -7.192, 20.632], [3.649, -7.789, 15.514], [4.538, -5.771, 24.027], [2.598, -4.716, 22.067], [2.367, -2.275, 18.533], [4.675, -3.339, 19.941], [1.153, -3.907, 15.205], [2.59, -2.138, 23.872], [0.356, -0.798, 22.468], [0.065, 1.851, 18.478], [2.419, 0.491, 19.902], [-0.427, -0.863, 16.815], [0.359, 1.68, 24.038], [9.037, -8.518, 22.563], [8.451, -5.993, 17.075], [11.192, -7.029, 20.402], [9.177, -8.714, 14.961], [8.909, -5.776, 24.132], [6.853, -4.585, 22.338], [8.392, -2.957, 16.565], [8.944, -3.275, 20.373], [5.699, -4.311, 15.196], [6.734, -2.0, 24.08], [3.929, -13.653, 14.142], [-0.864, -10.892, 13.893], [-4.97, -8.557, 14.037], [4.762, -10.472, 14.761], [1.363, -8.461, 13.867], [-3.292, -5.752, 14.305], [6.527, -7.408, 14.761], [3.089, -5.472, 13.867], [-1.585, -2.795, 14.307], [8.869, -5.1, 14.142], [4.08, -2.327, 13.892], [0.003, 0.06, 14.035], [0.755, -13.692, 13.205], [-3.653, -11.145, 12.498], [5.237, -16.279, 12.567], [2.45, -11.0, 12.518], [-1.903, -8.267, 12.583], [6.851, -13.434, 12.561], [4.177, -8.094, 12.612], [-0.152, -5.594, 12.949], [8.413, -10.54, 12.837], [5.831, -5.145, 12.517], [1.287, -2.741, 12.583], [10.137, -7.74, 12.559], [3.006, -14.988, 11.002], [-1.366, -12.463, 11.002], [-5.738, -9.939, 11.002], [4.645, -12.148, 11.002], [0.273, -9.624, 11.002], [-4.099, -7.099, 11.002], [6.285, -9.308, 11.002], [1.913, -6.784, 11.002], [-2.459, -4.26, 11.002], [7.924, -6.468, 11.002], [3.552, -3.944, 11.002], [-0.82, -1.42, 11.002], [6.558, -3.786, 9.801], [2.186, -1.262, 9.801], [10.93, -6.31, 9.801], [1.64, -12.306, 9.801], [-2.732, -9.781, 9.801], [6.012, -14.83, 9.801], [3.279, -9.466, 9.801], [-1.093, -6.942, 9.801], [7.651, -11.99, 9.801], [4.919, -6.626, 9.801], [0.546, -4.102, 9.801], [9.291, -9.15, 9.801], [8.744, -5.048, 8.147], [4.372, -2.524, 8.147], [0.0, 0.0, 8.147], [3.826, -13.568, 8.147], [-0.546, -11.043, 8.147], [-4.919, -8.519, 8.147], [5.465, -10.728, 8.147], [1.093, -8.204, 8.147], [-3.279, -5.68, 8.147], [7.105, -7.888, 8.147], [2.732, -5.364, 8.147], [-1.64, -2.84, 8.147], [5.738, -5.206, 7.028], [1.366, -2.682, 7.028], [10.11, -7.73, 7.028], [0.82, -13.725, 7.028], [-3.552, -11.201, 7.028], [5.192, -16.25, 7.028], [2.459, -10.886, 7.028], [-1.913, -8.362, 7.028], [6.831, -13.41, 7.028], [4.099, -8.046, 7.028], [-0.273, -5.522, 7.028], [8.471, -10.57, 7.028]]}}, {"contact_thickness": "8 planes", "contact_strains": [-0.0122, -0.0236], "area_A2": 198.65, "weight": 0.5, "values": {"electron_barrier_eV": -0.616, "hole_barrier_eV": 1.054, "work_function_of_slab_underside_eV": 3.657, "vacuum_level_change_on_adding_sheet_eV": 1.017, "rigid_work_of_separation_J_per_m2": 4.354, "spacing_between_outer_planes_A": 1.451}, "largest_force_eV_per_A": 0.038, "structure_from_learned_potential": {"cell_A": [[-6.558, -11.359, 0.0], [13.116, -7.573, 0.0], [0.0, 0.0, 34.103]], "symbols": ["Bi", "Bi", "Te", "Te", "Te", "Bi", "Bi", "Te", "Te", "Te", "Bi", "Bi", "Te", "Te", "Te", "Bi", "Bi", "Te", "Te", "Te", "Bi", "Bi", "Te", "Te", "Te", "Bi", "Bi", "Te", "Te", "Te", "Bi", "Bi", "Te", "Te", "Te", "Bi", "Bi", "Te", "Te", "Te", "Bi", "Bi", "Te", "Te", "Te", "Bi", "Bi", "Te", "Te", "Te", "Bi", "Bi", "Te", "Te", "Te", "Bi", "Bi", "Te", "Te", "Te", "Sc", "Sc", "Sc", "Sc", "Sc", "Sc", "Sc", "Sc", "Sc", "Sc", "Sc", "Sc", "Sc", "Sc", "Sc", "Sc", "Sc", "Sc", "Sc", "Sc", "Sc", "Sc", "Sc", "Sc", "Sc", "Sc", "Sc", "Sc", "Sc", "Sc", "Sc", "Sc", "Sc", "Sc", "Sc", "Sc", "Sc", "Sc", "Sc", "Sc", "Sc", "Sc", "Sc", "Sc", "Sc", "Sc", "Sc", "Sc", "Sc", "Sc", "Sc", "Sc", "Sc", "Sc", "Sc", "Sc", "Sc", "Sc", "Sc", "Sc", "Sc", "Sc", "Sc", "Sc", "Sc", "Sc", "Sc", "Sc", "Sc", "Sc", "Sc", "Sc", "Sc", "Sc", "Sc", "Sc", "Sc", "Sc", "Sc", "Sc", "Sc", "Sc", "Sc", "Sc", "Sc", "Sc", "Sc", "Sc", "Sc", "Sc", "Sc", "Sc", "Sc", "Sc", "Sc", "Sc"], "positions_A": [[-1.859, -12.167, 25.207], [-1.814, -9.482, 21.317], [0.216, -10.862, 22.976], [-3.295, -11.342, 18.271], [-1.816, -9.647, 26.972], [-4.039, -8.416, 25.481], [-5.397, -5.251, 21.138], [-2.049, -6.957, 22.874], [-4.378, -7.754, 19.602], [-3.96, -5.908, 27.097], [4.307, -15.714, 25.031], [4.56, -12.933, 20.004], [6.846, -14.697, 23.286], [5.167, -16.225, 18.177], [4.525, -13.349, 26.967], [2.371, -12.122, 25.257], [3.547, -10.223, 20.986], [4.712, -10.914, 23.562], [1.744, -11.27, 18.072], [2.279, -9.534, 26.97], [0.35, -8.376, 25.029], [-0.19, -5.548, 21.054], [2.498, -7.107, 23.093], [-0.957, -7.555, 18.075], [0.405, -5.898, 26.92], [-1.8, -4.623, 25.444], [-3.039, -1.166, 21.134], [0.103, -3.232, 22.872], [-2.473, -4.239, 19.569], [-1.769, -2.114, 27.103], [6.918, -12.092, 25.393], [6.417, -9.401, 20.218], [9.072, -10.888, 23.327], [7.2, -12.112, 17.82], [6.821, -9.591, 27.058], [4.501, -8.265, 25.245], [5.726, -6.482, 20.98], [6.907, -7.129, 23.561], [3.635, -7.762, 18.344], [4.493, -5.702, 26.971], [2.52, -4.618, 25.032], [2.407, -2.179, 21.314], [4.611, -3.252, 22.974], [1.142, -3.905, 18.075], [2.547, -2.098, 26.976], [0.366, -0.791, 25.489], [0.022, 1.908, 21.17], [2.355, 0.557, 22.664], [-0.371, -0.818, 19.605], [0.253, 1.763, 26.952], [9.04, -8.423, 25.399], [8.576, -5.986, 20.006], [11.263, -7.059, 23.288], [9.173, -8.698, 17.83], [8.931, -5.729, 26.971], [6.782, -4.498, 25.257], [8.394, -2.941, 19.401], [8.859, -3.205, 23.236], [5.728, -4.376, 18.064], [6.677, -1.95, 27.035], [3.9, -13.622, 17.007], [-0.75, -10.919, 16.734], [-5.029, -8.518, 16.822], [4.744, -10.499, 17.777], [1.341, -8.396, 16.679], [-3.3, -5.753, 17.127], [6.559, -7.378, 17.778], [3.021, -5.47, 16.673], [-1.584, -2.78, 17.11], [8.838, -5.073, 17.007], [4.164, -2.4, 16.736], [-0.051, 0.098, 16.816], [0.809, -13.716, 15.983], [-3.635, -11.15, 15.475], [5.187, -16.243, 15.439], [2.501, -10.958, 15.416], [-1.943, -8.318, 15.517], [6.842, -13.444, 15.445], [4.205, -8.105, 15.508], [-0.2, -5.566, 15.786], [8.388, -10.519, 15.71], [5.826, -5.204, 15.414], [1.32, -2.68, 15.514], [10.142, -7.717, 15.45], [3.006, -14.988, 13.874], [-1.366, -12.463, 13.874], [-5.738, -9.939, 13.874], [4.645, -12.148, 13.874], [0.273, -9.624, 13.874], [-4.099, -7.099, 13.874], [6.285, -9.308, 13.874], [1.913, -6.784, 13.874], [-2.459, -4.26, 13.874], [7.924, -6.468, 13.874], [3.552, -3.944, 13.874], [-0.82, -1.42, 13.874], [6.558, -3.786, 12.76], [2.186, -1.262, 12.76], [10.93, -6.31, 12.76], [1.64, -12.306, 12.76], [-2.732, -9.781, 12.76], [6.012, -14.83, 12.76], [3.279, -9.466, 12.76], [-1.093, -6.942, 12.76], [7.651, -11.99, 12.76], [4.919, -6.626, 12.76], [0.546, -4.102, 12.76], [9.291, -9.15, 12.76], [8.744, -5.048, 10.878], [4.372, -2.524, 10.878], [0.0, 0.0, 10.878], [3.826, -13.568, 10.878], [-0.546, -11.043, 10.878], [-4.919, -8.519, 10.878], [5.465, -10.728, 10.878], [1.093, -8.204, 10.878], [-3.279, -5.68, 10.878], [7.105, -7.888, 10.878], [2.732, -5.364, 10.878], [-1.64, -2.84, 10.878], [5.738, -5.206, 9.818], [1.366, -2.682, 9.818], [10.11, -7.73, 9.818], [0.82, -13.725, 9.818], [-3.552, -11.201, 9.818], [5.192, -16.25, 9.818], [2.459, -10.886, 9.818], [-1.913, -8.362, 9.818], [6.831, -13.41, 9.818], [4.099, -8.046, 9.818], [-0.273, -5.522, 9.818], [8.471, -10.57, 9.818], [7.924, -6.468, 8.1], [3.552, -3.944, 8.1], [-0.82, -1.42, 8.1], [3.006, -14.988, 8.1], [-1.366, -12.463, 8.1], [-5.738, -9.939, 8.1], [4.645, -12.148, 8.1], [0.273, -9.624, 8.1], [-4.099, -7.099, 8.1], [6.285, -9.308, 8.1], [1.913, -6.784, 8.1], [-2.459, -4.26, 8.1], [4.919, -6.626, 7.0], [0.546, -4.102, 7.0], [9.291, -9.15, 7.0], [6.558, -3.786, 7.0], [2.186, -1.262, 7.0], [10.93, -6.31, 7.0], [1.64, -12.306, 7.0], [-2.732, -9.781, 7.0], [6.012, -14.83, 7.0], [3.279, -9.466, 7.0], [-1.093, -6.942, 7.0], [7.651, -11.99, 7.0]]}, "structure_after_dft": {"cell_A": [[-6.558, -11.359, 0.0], [13.116, -7.573, 0.0], [0.0, 0.0, 34.103]], "symbols": ["Bi", "Bi", "Te", "Te", "Te", "Bi", "Bi", "Te", "Te", "Te", "Bi", "Bi", "Te", "Te", "Te", "Bi", "Bi", "Te", "Te", "Te", "Bi", "Bi", "Te", "Te", "Te", "Bi", "Bi", "Te", "Te", "Te", "Bi", "Bi", "Te", "Te", "Te", "Bi", "Bi", "Te", "Te", "Te", "Bi", "Bi", "Te", "Te", "Te", "Bi", "Bi", "Te", "Te", "Te", "Bi", "Bi", "Te", "Te", "Te", "Bi", "Bi", "Te", "Te", "Te", "Sc", "Sc", "Sc", "Sc", "Sc", "Sc", "Sc", "Sc", "Sc", "Sc", "Sc", "Sc", "Sc", "Sc", "Sc", "Sc", "Sc", "Sc", "Sc", "Sc", "Sc", "Sc", "Sc", "Sc", "Sc", "Sc", "Sc", "Sc", "Sc", "Sc", "Sc", "Sc", "Sc", "Sc", "Sc", "Sc", "Sc", "Sc", "Sc", "Sc", "Sc", "Sc", "Sc", "Sc", "Sc", "Sc", "Sc", "Sc", "Sc", "Sc", "Sc", "Sc", "Sc", "Sc", "Sc", "Sc", "Sc", "Sc", "Sc", "Sc", "Sc", "Sc", "Sc", "Sc", "Sc", "Sc", "Sc", "Sc", "Sc", "Sc", "Sc", "Sc", "Sc", "Sc", "Sc", "Sc", "Sc", "Sc", "Sc", "Sc", "Sc", "Sc", "Sc", "Sc", "Sc", "Sc", "Sc", "Sc", "Sc", "Sc", "Sc", "Sc", "Sc", "Sc", "Sc", "Sc"], "positions_A": [[-1.789, -12.204, 25.148], [-1.798, -9.45, 21.461], [0.286, -10.885, 22.876], [-3.562, -11.177, 18.178], [-1.804, -9.664, 26.812], [-4.075, -8.401, 25.395], [-5.518, -5.296, 21.076], [-1.997, -6.93, 22.94], [-4.395, -7.751, 19.702], [-3.968, -5.95, 27.1], [4.299, -15.715, 25.142], [4.523, -12.879, 19.964], [6.767, -14.67, 23.295], [5.198, -16.233, 18.189], [4.537, -13.334, 27.018], [2.448, -12.138, 25.262], [3.594, -10.158, 20.982], [4.766, -10.949, 23.549], [1.691, -11.306, 18.085], [2.31, -9.535, 26.944], [0.43, -8.385, 24.98], [-0.247, -5.525, 21.026], [2.613, -7.173, 23.048], [-0.966, -7.555, 18.094], [0.433, -5.915, 26.807], [-1.862, -4.59, 25.444], [-3.081, -1.047, 21.074], [0.096, -3.304, 22.936], [-2.492, -4.23, 19.581], [-1.738, -2.084, 27.099], [6.947, -12.06, 25.426], [6.47, -9.398, 20.124], [9.049, -10.888, 23.38], [7.238, -12.099, 17.854], [6.853, -9.617, 27.117], [4.554, -8.29, 25.204], [5.668, -6.535, 20.988], [6.961, -7.142, 23.547], [3.658, -7.788, 18.391], [4.508, -5.725, 26.943], [2.57, -4.678, 24.978], [2.379, -2.217, 21.46], [4.663, -3.303, 22.874], [1.151, -3.886, 18.095], [2.562, -2.103, 26.814], [0.335, -0.77, 25.399], [0.02, 1.902, 21.324], [2.383, 0.535, 22.8], [-0.393, -0.81, 19.705], [0.32, 1.722, 26.95], [9.014, -8.476, 25.425], [8.487, -5.982, 19.958], [11.188, -7.015, 23.294], [9.187, -8.731, 17.854], [8.913, -5.756, 27.015], [6.832, -4.542, 25.261], [8.389, -2.942, 19.474], [8.907, -3.231, 23.277], [5.72, -4.323, 18.085], [6.712, -1.964, 27.012], [3.901, -13.629, 17.016], [-0.818, -10.897, 16.764], [-4.965, -8.554, 16.908], [4.784, -10.477, 17.632], [1.354, -8.443, 16.748], [-3.288, -5.738, 17.137], [6.551, -7.415, 17.626], [3.072, -5.466, 16.75], [-1.59, -2.797, 17.132], [8.843, -5.075, 17.014], [4.106, -2.354, 16.768], [0.013, 0.064, 16.906], [0.763, -13.689, 16.011], [-3.634, -11.151, 15.385], [5.229, -16.268, 15.443], [2.453, -10.979, 15.405], [-1.906, -8.275, 15.479], [6.851, -13.422, 15.458], [4.169, -8.083, 15.494], [-0.169, -5.578, 15.791], [8.437, -10.546, 15.694], [5.819, -5.147, 15.406], [1.297, -2.727, 15.476], [10.133, -7.737, 15.456], [3.006, -14.988, 13.907], [-1.366, -12.463, 13.907], [-5.738, -9.939, 13.907], [4.645, -12.148, 13.907], [0.273, -9.624, 13.907], [-4.099, -7.099, 13.907], [6.285, -9.308, 13.907], [1.913, -6.784, 13.907], [-2.459, -4.26, 13.907], [7.924, -6.468, 13.907], [3.552, -3.944, 13.907], [-0.82, -1.42, 13.907], [6.558, -3.786, 12.745], [2.186, -1.262, 12.745], [10.93, -6.31, 12.745], [1.64, -12.306, 12.745], [-2.732, -9.781, 12.745], [6.012, -14.83, 12.745], [3.279, -9.466, 12.745], [-1.093, -6.942, 12.745], [7.651, -11.99, 12.745], [4.919, -6.626, 12.745], [0.546, -4.102, 12.745], [9.291, -9.15, 12.745], [8.744, -5.048, 10.886], [4.372, -2.524, 10.886], [0.0, 0.0, 10.886], [3.826, -13.568, 10.886], [-0.546, -11.043, 10.886], [-4.919, -8.519, 10.886], [5.465, -10.728, 10.886], [1.093, -8.204, 10.886], [-3.279, -5.68, 10.886], [7.105, -7.888, 10.886], [2.732, -5.364, 10.886], [-1.64, -2.84, 10.886], [5.738, -5.206, 9.785], [1.366, -2.682, 9.785], [10.11, -7.73, 9.785], [0.82, -13.725, 9.785], [-3.552, -11.201, 9.785], [5.192, -16.25, 9.785], [2.459, -10.886, 9.785], [-1.913, -8.362, 9.785], [6.831, -13.41, 9.785], [4.099, -8.046, 9.785], [-0.273, -5.522, 9.785], [8.471, -10.57, 9.785], [7.924, -6.468, 8.096], [3.552, -3.944, 8.096], [-0.82, -1.42, 8.096], [3.006, -14.988, 8.096], [-1.366, -12.463, 8.096], [-5.738, -9.939, 8.096], [4.645, -12.148, 8.096], [0.273, -9.624, 8.096], [-4.099, -7.099, 8.096], [6.285, -9.308, 8.096], [1.913, -6.784, 8.096], [-2.459, -4.26, 8.096], [4.919, -6.626, 7.014], [0.546, -4.102, 7.014], [9.291, -9.15, 7.014], [6.558, -3.786, 7.014], [2.186, -1.262, 7.014], [10.93, -6.31, 7.014], [1.64, -12.306, 7.014], [-2.732, -9.781, 7.014], [6.012, -14.83, 7.014], [3.279, -9.466, 7.014], [-1.093, -6.942, 7.014], [7.651, -11.99, 7.014]]}}], "notes_on_the_results": {"notes": ["in the first cell, the contact's top atoms have rearranged, by up to 0.88 Å over the learned potential's relaxation and DFT's, while the slab's underside was held flat, so the barriers and the step in the vacuum level include any change that this makes in the contact", "in the first cell, the atoms of the sheet's lowest plane lie from 0.79 to 2.65 Å over the contact's top plane, and the barriers are means over places that differ by up to 1.34 eV", "in the second cell, the contact's top atoms have rearranged, by up to 0.87 Å over the learned potential's relaxation and DFT's, while the slab's underside was held flat, so the barriers and the step in the vacuum level include any change that this makes in the contact", "in the second cell, the atoms of the sheet's lowest plane lie from 0.82 to 2.67 Å over the contact's top plane, and the barriers are means over places that differ by up to 1.37 eV", "a negative electron barrier means that there is none, and its size is overstated, by up to 0.79 eV, since in the slab's own method, which has no spin–orbit coupling, that band begins to fill so much later", "a bond in the sheet has changed by over 10%, so the barriers only say where the free sheet's edges would lie"]}, "run_times": ["starting structure from the learned potential PET-MAD, 2 runs (132 to 156 atoms): 184 to 195 s each on 16 vCPUs (AMD EPYC).", "r²SCAN+rVV10 relaxation in our DFT code, 2 runs (132 to 156 atoms): 979 to 1,844 s each on 60 vCPUs (AMD EPYC).", "r²SCAN+rVV10 single point in our DFT code, 2 runs (132 to 156 atoms): 244 to 291 s each on 60 vCPUs (AMD EPYC).", "r²SCAN+rVV10 single points on the whole and its two parts in our DFT code, 2 runs (132 to 156 atoms): 366 to 533 s each on 60 vCPUs (AMD EPYC).", "HSE06 run on the free sheet of Bi₂Te₃ for its spin–orbit shifts, without the coupling, started from r²SCAN, in our DFT code (5 atoms): 61 s on 16 vCPUs (Intel Xeon).", "HSE06 run on the free sheet of Bi₂Te₃ for its spin–orbit shifts, with the coupling, started from r²SCAN, in our DFT code (5 atoms): 1,877 s on 16 vCPUs (Intel Xeon)."]}